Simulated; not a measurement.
{"formula": "Mg4TeSe3", "space_group": "R3m", "property": "second-order optical susceptibility", "method": {"name": "r²SCAN perturbation theory to third order, for the electrons at low frequency with the ions held, on the structure from r²SCAN+rVV10", "program": "The DFT code, with our own scripts for the figures over directions", "known_error": "In our tests on 17 crystals with gaps over 1.5 eV in r²SCAN, a main entry was typically 15% from the one measured with infrared light and at worst 3 times it, in NaNO₂, and small entries were far rougher."}, "notes": ["The response has local fields but no excitons, and keeps r²SCAN's own gap, which is about 2.2 eV on its k-mesh, though a mesh can miss the band edges.", "d is half of χ⁽²⁾, in Voigt's notation with x along a and z along c. Symmetry, and Kleinman's at low frequency, gives the entries that aren't listed, and all change sign in the inverted crystal.", "A powder's d is Kurtz and Perry's root mean square over orientations, which ignores phase matching. The largest d is a size, without its sign.", "Miller's ratio is the powder's d over the cube of the mean linear susceptibility.", "The values leave out spin–orbit coupling.", "The remaining notes are on the crystal's structure and ground state.", "The gap in r²SCAN+rVV10 is typically 20 to 30% too narrow, by our tests.", "With spin–orbit coupling a gap in r²SCAN+rVV10 is usually too narrow, so it needn't be nearer the real one than the gap without."], "structure": {"cell": {"a": 4.278, "c": 42.023}, "sites": [["Mg", "3a", 0, 0, 0], ["Mg", "3a", 0, 0, 0.2403], ["Mg", "3a", 0, 0, 0.4936], ["Mg", "3a", 0, 0, 0.7467], ["Te", "3a", 0, 0, 0.3065], ["Se", "3a", 0, 0, 0.0611], ["Se", "3a", 0, 0, 0.5547], ["Se", "3a", 0, 0, 0.8078]], "relaxed_in": "r²SCAN+rVV10", "starting_structure": "a calculated one, made by putting other elements into a structure from the Materials Project or the Crystallography Open Database and relaxing it with the learned potential PET-OMat"}, "values": {"powder_d_pm_per_V": 4.04, "largest_d_with_pump_and_harmonic_polarised_alike_pm_per_V": 5.55, "light_polarised_for_that_d": "at θ = 70° from z and φ = 30° from x", "d_pm_per_V": {"d33": 5.39, "d22": 3.8, "d31": -2.88}, "refractive_indices_for_light_polarised": {"across c": 2.118, "along c": 2.111}, "miller_ratio_pm_per_V": 0.096}, "ground_state": {"method": "r²SCAN+rVV10", "program": "dft", "energy_above_hull_meV_per_atom": 37, "magnetic_order": "none"}, "run_times": {"this_property": ["r²SCAN DFPT Raman tensors and χ⁽²⁾ with their ground state (8 atoms, 49 k-points, 392-point k-mesh for the density and further k-points of its own for the field's response): 4.1 min on 16 vCPUs (AMD EPYC)."]}}